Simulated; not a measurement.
{"formula": "LaScO3", "space_group": "Pnma", "property": "point defect", "of": {"defect": "interstitial O"}, "method": {"name": "r²SCAN supercell at one k-point, searched from several starting structures in PBEsol, relaxed in VASP, given its energies by single points in our DFT code, corrected for its size, and set against HSE06's band edges", "program": "VASP 6.6.1 for the supercells' structures, with our DFT code for their energies, our DFT code for the band edges and the permittivity, our DFT code for the search for higher spins, and pydefect 0.10.1 for the correction", "known_error": "This sort of defect wasn't checked systematically, but donors' levels deeper than 0.1 eV were 0.4 eV from measured ones on average, and anion vacancies' 0.6 eV; formation energies were 0.5 eV off for Schottky and Frenkel pairs, nearly all in halides, and a like calculation of neutral oxygen vacancies was 0.8 eV off. All those tests but the oxygen vacancies' had VASP's energies for the supercells, and not our DFT code's. For those energies the cells weren't relaxed again in our DFT code, which would usually change the energies only slightly. A capture's relaxation and emission peak are more sensitive to that."}, "notes": ["Charges from +2 to −2 were calculated, in a supercell of 80 atoms whose images lie 11.4 Å apart. There, at one mean-value k-point, away from Γ, VASP relaxed 16 defect structures with PBEsol, and then, with r²SCAN, the best at each charge that the defect held. A relaxation stops, often at its first step in the second functional, once it is predicted to gain under 4 meV more in the first or 8 meV in the second, and that gain is counted. One that runs out of steps may have up to 50 meV left. The size correction (after Kumagai and Oba) uses a static permittivity of 29 to 31 by axis.", "The remaining notes are on the crystal's structure and ground state.", "The gap in r²SCAN is typically 20 to 30% too narrow, by our tests."], "caution": "Some of these results are doubtful; see the notes after them.", "structure": {"cell": {"a": 5.796, "b": 8.097, "c": 5.678}, "sites": [["La", "4c", 0.0438, 0.25, 0.4891], ["Sc", "4a", 0, 0, 0], ["O", "4c", 0.4679, 0.25, 0.598], ["O", "8d", 0.2042, 0.5522, 0.7043]], "relaxed_in": "r²SCAN", "starting_structure": "a measured one from the Crystallography Open Database"}, "values": {"host_band_gap_eV": 5.85, "stable_charges": null, "transition_levels": [{"charges": "+1/0", "above_valence_band_eV": null, "below_conduction_band_eV": null}, {"charges": "0/-2", "above_valence_band_eV": 2.48, "below_conduction_band_eV": 3.36}], "formation_energy_with_fermi_level_at_valence_band_top_eV": {"+1": null, "0": 2.31, "-1": 5.08, "-2": 7.28}, "formation_energy_with_fermi_level_in_mid_gap_eV": 1.43, "growth_for_these_energies": {"favours_the_defect": "most", "chemical_potentials_from_elements_at_0_K_eV": {"O": -1.1}, "in_equilibrium_with": ["O₂ gas at 1000 K and 1 bar"]}, "opposite_growth": {"chemical_potentials_from_elements_at_0_K_eV": {"O": -6.35}, "in_equilibrium_with": ["elemental La", "solid Sc₂O₃ from the Materials Project"], "adds_to_formation_energy_eV": 5.25}, "unpaired_electrons": {"+1": 1, "0": 0, "-2": 0}, "capture_of_a_carrier": {"charge_before": 0, "captures": "electron", "zero_phonon_line_eV": 3.08, "relaxation_energy_eV": null, "mean_phonon_energy_meV": null, "huang_rhys_factor": null, "classical_barrier_to_nonradiative_capture_eV": null, "emission_peak_if_radiative_eV": null, "emission_width_at_300_K_eV": null}}, "ground_state": {"method": "r²SCAN", "program": "our DFT code", "energy_above_hull_meV_per_atom": 0, "magnetic_order": "none"}, "notes_on_the_results": {"notes": ["Aligned by the mean electrostatic potential, HSE06's valence-band top lies 0.70 eV below r²SCAN's, and its conduction-band bottom 0.62 eV above r²SCAN's, whose gap is 4.53 eV with the supercell's settings. Unless it is said below, a deep level stays put while those edges move, so its depth changes by that edge's shift.", "The formation energies and levels are from single points in our DFT code with r²SCAN, at the same k-point, on the structures that VASP relaxed: the perfect cell's and the defect's at charges of +2, +1, 0, −1 and −2, and also as the trapped hole distorts it. The elements' energies are our DFT code's too, as the chemical potentials are. The structures, the spins, the orbitals that decide which states count and the relaxation that follows a capture are VASP's. So are r²SCAN's own gap and band edges above.", "The level (0/−2) takes more than one electron at once (negative U), and there the charge −1 lies 0.29 eV higher.", "At a charge of −2, it has 2 Sc at 2.10 to 2.16 Å, 2 La at 2.24 to 2.32 Å and 3 O at 2.33 to 2.42 Å, and one O atom has moved 0.8 Å away from it. At a charge of 0, it has 1 O at 1.47 Å. At a charge of +1, with one unpaired electron and 65% of the atoms' spin on four O, it has 1 O at 1.44 Å.", "From its element at 0 K, whatever else that would form, it costs 1.10 eV less.", "Where a closed shell's last filled and first empty orbitals lay close in energy and were at least partly localised, our DFT code relaxed it in r²SCAN both without spin and as a triplet. For the charge of +2, where they lay 0.17 eV apart, the triplet was then relaxed in VASP too, and there it lies 0.43 eV lower than the closed shell once the spread carriers have moved with the band edges (1.13 eV lower before), and so takes its place. No state with opposed spins and no net moment was sought.", "At a charge of 0 the defect can capture an electron from the conduction-band bottom, which frees 3.08 eV. The energy that the atoms then give to phonons is uncertain, since before they move the captured carrier may lie partly in a band, so it isn't given, and nor is what follows from it. Any error in HSE06's gap passes into these energies. This capture is at the level (0/−1), 2.77 eV above the valence-band top and 3.08 eV below the conduction-band bottom. That isn't among the levels above, since the state at a charge of −1 seems to miss being stable by 0.29 eV (which isn't settled) where it comes nearest. In that state, with one unpaired electron and 87% of the atoms' spin on two O, it has 1 O at 1.99 Å, 2 Sc at 2.09 to 2.18 Å and 1 La at 2.35 Å, and one O atom has moved 0.7 Å away from it.", "Much of the conduction-band bottom lies on La, whose 4f levels r²SCAN misplaces, so the defect's levels are less sure than usual.", "This method gives each carrier all of its band edge's move from r²SCAN to HSE06, or none of it, though a carrier may really take a part. Carriers that several atoms near the defect share are given none, which may leave the calculated state too low at a charge of +2 and +1. Carriers in a wide orbital are given all of it, which raises the calculated state by 0.7 eV at a charge of +2, and may be too much. So the energy at a charge of +2 or +1 turns on that, and isn't settled. That leaves the list of stable charges and the level (+1/0) unsettled.", "These numbers aren't settled, and are only for information. The charges that came out stable are +1, 0 and −2. With the Fermi level at the valence-band top, the formation energy came out at 1.63 eV at a charge of +2 and 1.49 eV at +1. Counted from the valence-band top, the runs put the level (+1/0) at 0.81 eV.", "O₂ is taken as no richer than at 1000 K and 1 bar, and all else is at 0 K. With the Fermi level less than 2.21 eV below the conduction-band bottom its energy is below zero, so it would form until it had pushed the Fermi level back.", "Each charge's spin was chosen in PBEsol, unless a triplet was run as above, and at a k-point that splits degenerate levels, so a higher one may be the true one. Only its likeliest places were calculated, so a lower one may have been missed. Only the nearest neighbours are listed, so longer bonds may be left out. HSE06 often makes so wide a gap too narrow, by a few tenths of an eV or, in the widest, by over 2 eV, so levels may lie further from one edge or both than is given, and one just inside the true gap may be missed. The edges' error also passes into the formation energies of charged states, and of those with a shallow or localised carrier."]}, "run_times": {"this_property": ["Our DFT code, r²SCAN single point, 8 runs: from 10 s (20 atoms, 36 k-points) to 57 s (81 atoms, 1 k-point, spin-polarised, charged cell) on 4 vCPUs, summing to 5.1 min.", "Our DFT code, HSE06 single point with band energies (20 atoms, 24 k-points, bands at 4 k-points): 71 s on 16 vCPUs (AMD EPYC).", "Our DFT code, r²SCAN single point with band energies, 2 runs (20 atoms, 90 k-points): 12 s (bands at 4 k-points) and 50 s (bands at 14 k-points) on 4 vCPUs.", "Our DFT code, r²SCAN DFPT Γ-point phonons, permittivity and Born charges with their ground state (20 atoms, 36 k-points, further k-points of its own for the field's response): 31 s on 16 vCPUs (AMD EPYC).", "pydefect, finite-size charge corrections, 27 runs: 1 to 4 s each on 4 vCPUs (AMD EPYC), summing to 69 s.", "Our DFT code, r²SCAN relaxation of a supercell's atoms, to compare its spins, 2 runs (81 atoms, 1 k-point): 1.9 min (3 steps) and 25 min (spin-polarised, 26 steps) on 4 vCPUs (Intel Xeon).", "Its runs, timed or not, include those on the perfect crystal, and any on an element, but not those behind its hull of competing phases."]}}